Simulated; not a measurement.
{"formula": "La2FeRuAs2O2", "space_group": "P-4m2", "property": "plasma frequency and Fermi velocity", "method": {"name": "r²SCAN", "program": "The DFT code and BoltzTraP2 26.3.1", "known_error": "In our tests on 28 metals, its plasma frequencies missed the measured ones by 13% in the median and were mostly too high, most of all in the magnets Fe and FeSn, at 1.7 and 2.6 times the measured."}, "notes": ["The sums over the Fermi surface are at 300 K, without spin–orbit coupling. The plasma frequency is Drude's, unscreened. All electrons are taken to have one mean free path λ, which isn't calculated. Correlations that make electrons heavier are left out.", "These are the figures of the magnetic order that is given, and can change much with that order.", "The remaining notes are on the crystal's structure and ground state.", "r²SCAN can give a metal moments that are too large, or that the real one lacks, and can choose the wrong order."], "caution": "Some of these results are doubtful; see the notes after them.", "values": {"plasma_frequency_eV": 0.69, "rms_fermi_velocity_1e5_m_per_s": 2.74, "resistivity_times_mean_free_path_1e-16_ohm_m2": 308, "lowest_plasma_frequency_eV": 0.11, "highest_plasma_frequency_eV": 0.85, "resistivity_times_mean_free_path_along_best_axis_1e-16_ohm_m2": 208, "resistivity_times_mean_free_path_along_worst_axis_1e-16_ohm_m2": null}, "structure": {"cell": {"a": 4.076, "c": 8.727}, "sites": [["La", "2g", 0, 0.5, 0.36], ["Fe", "1a", 0, 0, 0], ["Ru", "1b", 0.5, 0.5, 0], ["As", "2g", 0, 0.5, 0.8492], ["O", "1c", 0.5, 0.5, 0.5], ["O", "1d", 0, 0, 0.5]], "relaxed_in": "r²SCAN", "starting_structure": "a calculated one from the Alexandria database"}, "ground_state": {"method": "r²SCAN", "program": "dft", "energy_above_hull_meV_per_atom": 40, "magnetic_order": "antiferromagnetic"}, "notes_on_the_results": {"notes": ["The plasma frequency is 0.85 eV in the ab plane and 0.11 along c, with a root mean square of 0.69. On their own k-mesh, these sums have 0.044 states per eV and atom at the Fermi level.", "The resistivity times λ is 208 × 10⁻¹⁶ Ω m² in the ab plane and 8400 along c, with a harmonic mean of 308. A product of over 999 isn't given as a value, since it is only rough, and the k-mesh's noise can make it far too low.", "A plasma frequency under 0.2 eV may be mostly the k-mesh's noise.", "A check of the slopes at some points suggests that the interpolation makes the plasma frequency about 6% too low.", "In this method it has few carriers, whose number rests on a slight overlap of the bands, so these figures are only rough.", "The remaining notes are on the crystal's structure and ground state.", "The ground state's bands, in r²SCAN, touch or overlap only slightly, and that functional can close a real gap."]}, "run_times": {"this_property": ["r²SCAN single point with band energies, 31 runs (16 atoms, 147 k-points, spin-polarised): from 28 s (bands at 30 k-points) to 2.7 min (bands at 600 k-points) on 16 vCPUs (AMD EPYC), summing to 65 min.", "BoltzTraP2, band interpolation and Boltzmann transport, 6 runs (16 atoms, 8 bands): from 2 s (30 irreducible k-points) to 63 s (3,159 irreducible k-points) on 4 vCPUs (AMD EPYC), summing to 82 s.", "BoltzTraP2, band interpolation and Boltzmann transport (16 atoms, 8 bands, 8,395 irreducible k-points): 7.0 min on 32 vCPUs (AMD EPYC).", "Together these used 21 vCPU-hours."]}}